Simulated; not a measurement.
{"formula": "MgV2Rh9", "space_group": "P4/mmm", "property": "relaxed structure and formation energy", "method": {"name": "r²SCAN", "program": "dft", "known_error": "On alloys and other crystals with few anions or none in our tests, it missed measured formation enthalpies by 0.05 eV per atom and volumes by 1.5% on average. Its competing phases and elements may have used any of our builds. Put on one zero, their energies agreed within 0.13 meV per atom in nine of ten, but about one magnetic run in fifty ended in another state."}, "notes": ["A learned potential took the relaxation's first steps, and DFT finished it. No distortion of lower symmetry was looked for, except any that an order of spins or orbitals brings, so the crystal may be unstable against one.", "The hull is built from a list of measured and predicted phases of these elements, in the same method. Most of those were relaxed by a learned potential and then loosely by DFT, which in a few left the potential's cell as it was.", "In our tests the cohesive energies of 22 transition metals missed by 0.4 eV per atom on average, and a compound carries its elements' errors in proportion.", "The states at the Fermi level are averaged over about 0.1 eV.", "A label such as Rh1 counts that element's sites, in the structure's order.", "The formation energy is relative to hcp Mg, bcc V and fcc Rh.", "Our list of phases has no other structure of this formula, so none was compared."], "structure": {"cell": {"a": 3.796, "c": 11.416}, "sites": [["Mg", "1a", 0, 0, 0], ["V", "2g", 0, 0, 0.3291], ["Rh", "1c", 0.5, 0.5, 0], ["Rh", "2e", 0, 0.5, 0.5], ["Rh", "2h", 0.5, 0.5, 0.3379], ["Rh", "4i", 0, 0.5, 0.1763]], "relaxed_in": "r²SCAN", "before_relaxation": {"source": "a calculated one from the Alexandria database", "space_group": "P4/mmm", "cell": {"a": 3.83, "c": 11.545}, "sites": [["Mg", "1a", 0, 0, 0], ["V", "2g", 0, 0, 0.3291], ["Rh", "1c", 0.5, 0.5, 0], ["Rh", "2e", 0, 0.5, 0.5], ["Rh", "2h", 0.5, 0.5, 0.3378], ["Rh", "4i", 0, 0.5, 0.1758]]}}, "values": {"formation_energy_eV_per_atom": -0.361, "energy_above_hull_meV_per_atom": 10, "cohesive_energy_eV_per_atom": 5.36, "band_gap_eV": 0.0, "states_at_fermi_level_per_eV_per_atom": 0.81, "unenhanced_sommerfeld_coefficient_mJ_per_K2_per_mol_of_atoms": 1.91, "density_g_per_cm3": 10.62, "volume_Å3_per_atom": 13.71, "magnetic_order": "none", "dimensions_of_bonding": 3, "is_polar": false, "nearest_neighbours_Å": {"V–Rh": 2.58, "Rh–Rh": 2.65, "Mg–Rh": 2.68}, "neighbours": {"Mg": "12 Rh (4 at 2.68 and 8 at 2.77 Å) [cuboctahedron]", "V": "12 Rh (4 at 2.58, 4 at 2.69 and 4 at 2.72 Å) [cuboctahedron]", "Rh1": "4 Mg at 2.68 Å and 8 Rh at 2.77 Å [cuboctahedron]", "Rh2": "8 Rh (4 at 2.65 and 4 at 2.68 Å) and 4 V at 2.72 Å [cuboctahedron]", "Rh3": "8 Rh at 2.65 Å and 4 V at 2.69 Å [cuboctahedron]", "Rh4": "2 V at 2.58 Å, 8 Rh (2 at 2.65, 4 at 2.68 and 2 at 2.77 Å) and 2 Mg at 2.77 Å [cuboctahedron]"}, "shortest_distances_of_other_pairs_Å": {"Mg–V": 3.76, "Mg–Mg": 3.8, "V–V": 3.8}, "lowest_mixture_of_other_formulas": [{"formula": "VRh3", "space_group": "P6_3/mmc", "share_of_atoms": 0.667, "formation_energy_eV_per_atom": -0.424, "structure_is_from": "the Materials Project"}, {"formula": "MgRh3", "space_group": "Imm2", "share_of_atoms": 0.333, "formation_energy_eV_per_atom": -0.267, "structure_is_from": "the Materials Project"}], "energy_above_that_mixture_meV_per_atom": 10}, "notes_on_the_results": {"notes": ["The VRh₃ in the mixture lies 9 meV per atom below a measured form, which is in space group Pm-3m (COD 1523066).", "No lower state came from starting with parallel or opposed spins."]}, "run_times": {"relaxation_and_ground_state": ["The learned potential PET-OMat, first guess at the structure, which DFT may not use (12 atoms): 8 s on 4 vCPUs (Intel Xeon).", "r²SCAN single point, 10 runs (12 atoms): from 10 s (243 k-points, light settings) to 25 s (243 k-points, spin-polarised, light settings) on 4 vCPUs (AMD EPYC), summing to 2.6 min.", "r²SCAN single point, 4 runs (24 atoms, spin-polarised, light settings): from 14 s (100 k-points) to 17 s (128 k-points) on 16 vCPUs (AMD EPYC), summing to 62 s.", "r²SCAN relaxation (12 atoms, 256 k-points, 5 steps): 13 s on 16 vCPUs (AMD EPYC).", "r²SCAN single point with band energies (12 atoms, 288 k-points, bands at 126 k-points): 9 s on 16 vCPUs (AMD EPYC).", "Together these used 33 vCPU-minutes."]}}